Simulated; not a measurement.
{"formula": "Bi2Se3", "space_group": "P-3m1", "property": "relaxed structure and formation energy", "method": {"name": "r²SCAN+rVV10", "program": "dft", "known_error": "On layered crystals in our tests, it missed measured formation enthalpies by 0.08 eV per atom and volumes by 1.9% on average. Its competing phases and elements may have used any of our builds. Put on one zero, their energies agreed within 0.13 meV per atom in nine of ten, but about one magnetic run in fifty ended in another state."}, "notes": ["A learned potential took the relaxation's first steps, and DFT finished it. No distortion of lower symmetry was looked for, except any that an order of spins or orbitals brings, so the crystal may be unstable against one.", "The values with spin–orbit coupling rest on a further run, with no atom moved. All the others leave it out. In our tests on four compounds of Pb, formation energies lay 0.12 eV per atom below measured enthalpies on average without the coupling, and 0.03 below with it.", "The hull is built from a list of measured and predicted phases of these elements, in the same method. Most of those were relaxed by a learned potential and then loosely by DFT, which in a few left the potential's cell as it was.", "Without spin–orbit coupling, which lowers free atoms of Tl, Pb, Bi and Po, the cohesive energy is too high.", "A label such as Se1 counts that element's sites, in the structure's order.", "The formation energy is relative to rhombohedral Bi and trigonal Se.", "Its two gaps alone don't show whether spin–orbit coupling has inverted the bands.", "Without spin–orbit coupling, the gap in r²SCAN+rVV10 of a compound of Pb, Bi or Po can be far wider than the real one, as it is in PbTe and Bi₂Te₃.", "With spin–orbit coupling a gap in r²SCAN+rVV10 is usually too narrow, unless the bands are inverted, so it needn't be nearer the real one than the gap without."], "values": {"formation_energy_eV_per_atom": -0.435, "energy_above_hull_meV_per_atom": 0, "cohesive_energy_eV_per_atom": 3.07, "band_gap_eV": 0.73, "gap_is_direct": true, "least_direct_gap_eV": 0.73, "density_g_per_cm3": 7.36, "volume_Å3_per_atom": 29.57, "magnetic_order": "none", "formation_energy_with_spin_orbit_eV_per_atom": -0.33, "band_gap_with_spin_orbit_eV": 0.11, "least_direct_gap_with_spin_orbit_eV": 0.11, "dimensions_of_bonding": 2, "is_polar": false, "nearest_neighbours_Å": {"Bi–Se": 2.85}, "neighbours": {"Bi": "6 Se (3 at 2.85 and 3 at 3.07 Å) [BiSe₆ octahedron, angles 85 to 93°]", "Se1": "6 Bi at 3.07 Å", "Se2": "3 Bi at 2.85 Å"}, "lowest_mixture_of_other_formulas": [{"formula": "BiSe2", "space_group": "C2/m", "share_of_atoms": 0.514, "formation_energy_eV_per_atom": -0.35, "structure_is_from": "the Materials Project"}, {"formula": "Bi8Se9", "space_group": "R-3m", "share_of_atoms": 0.486, "formation_energy_eV_per_atom": -0.383, "structure_is_from": "the Materials Project"}], "energy_above_that_mixture_meV_per_atom": -68}, "measured": ["Measured on Bi2Se3 (rhombohedral, R-3m): band gap 0.3 eV (single crystal).", "Measured on Bi2Se3 (trigonal layered, R-3m): band gap 0.2 eV (optical measurement).", "Measured on Bi2Se3 (quintuple-layer structure, R-3m): band gap 0.3 eV (ARPES).", "Measured on Bi2Se3 (tetradymite type, R-3m): band gap 0.28 eV.", "Measured on Bi2Se3 (R-3m): cohesive energy 2.62 eV per atom (heats of formation).", "Measured on Bi2Se3 (tetradymite, R-3m): density 7.51 g/cm³.", "Measured on Bi2Se3 (R-3m): density 7.51 g/cm³ (298 K).", "Measured on Bi2Se3 (R-3m): formation enthalpy -140.2 kJ/mol.", "Measured on Bi2Se3 (R-3m): formation enthalpy -140.2 kJ/mol, or -0.2906 eV/atom.", "Measured on Bi2Se3 (R-3m): formation enthalpy -139 kJ/mol, or -0.289 eV per atom (at 298 K, by electromotive force measurements).", "Measured on Bi2Se3 (R-3m): volume 28.38 Å³/atom (diffraction)."], "structure": {"cell": {"a": 4.137, "c": 9.974}, "sites": [["Bi", "2d", "1/3", "2/3", 0.1941], ["Se", "1a", 0, 0, 0], ["Se", "2d", "1/3", "2/3", 0.65]], "relaxed_in": "r²SCAN+rVV10", "before_relaxation": {"source": "a calculated one from the Alexandria database", "space_group": "C2/m", "cell": {"a": 7.248, "b": 4.187, "c": 10.558, "beta": 91.24}, "sites": [["Bi", "4i", 0.3393, 0, 0.1847], ["Se", "2a", 0, 0, 0], ["Se", "4i", 0.3226, 0, 0.6669]]}}, "notes_on_the_results": {"notes": ["The crystal's relaxation began in space group C2/m with 5 atoms in the primitive cell, and ended within 0.03 Å of the higher symmetry of space group P-3m1.", "Through its 6 Se, Bi shares edges with 9 Bi, and corners with 3 Bi (Bi–Se–Bi 180°).", "The strongest bonds, judged by their lengths, form layers, and the shortest contact between those is Se–Se at 3.83 Å.", "Another structure of this formula, a measured one (COD 9011965) in space group R-3m, lies 4 meV per atom below the crystal, which counts as a tie, and its volume is about 2% smaller.", "No moments survive from a start with parallel spins.", "The band gap is direct, at Γ."]}, "run_times": {"relaxation_and_ground_state": ["The learned potential PET-MAD, first guess at the structure, which DFT may not use (5 atoms): 12 s on 4 vCPUs (AMD EPYC).", "r²SCAN+rVV10 single point, 2 runs (5 atoms): 4 s (72 k-points) and 9 s (64 k-points, spin-polarised) on 4 vCPUs (AMD EPYC).", "r²SCAN+rVV10 relaxation (5 atoms, 120 k-points, 8 steps): 18 s on 4 vCPUs (AMD EPYC).", "r²SCAN+rVV10 relaxation (5 atoms, 243 k-points, 4 steps): 8 s on 16 vCPUs (AMD EPYC).", "r²SCAN+rVV10 single point with band energies (5 atoms, 192 k-points, bands at 233 k-points): 7 s on 16 vCPUs (AMD EPYC).", "r²SCAN+rVV10 single point with band energies (5 atoms, 192 k-points, bands at 5 k-points): 9 s on 4 vCPUs (AMD EPYC).", "r²SCAN+rVV10+SOC single point with band energies, 2 runs (5 atoms, 72 k-points): 5 s (bands at 11 k-points) and 8 s (with a search for the band edges over many further k-points) on 16 vCPUs (AMD EPYC).", "Together these used 11 vCPU-minutes."]}}